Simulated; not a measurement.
{"formula": "CdZn4Te4S", "space_group": "Imm2", "property": "point defect", "of": {"defect": "Zn vacancy", "site": ["Zn", "4d", 0, 0.2031, 0.0543]}, "method": {"name": "HSE06 supercell at one k-point, with the atoms held where r²SCAN+rVV10 left them after a search in PBEsol, and corrected for its size", "program": "VASP 6.6.1, with our DFT code for the band gap and the permittivities, and pydefect 0.10.1 for the correction", "known_error": "This sort of defect wasn't checked systematically, but donors' levels deeper than 0.1 eV were 0.3 eV from measured ones on average, and anion vacancies' 0.5 eV."}, "notes": ["Charges from +4 to −2 were calculated, in a supercell of 50 atoms whose images lie 10.5 Å apart. There, at one mean-value k-point, away from Γ, VASP relaxed 29 defect structures with PBEsol, and then, with r²SCAN+rVV10, the best at each charge that the defect held. A relaxation stops, often at its first step in the second functional, once it is predicted to gain under 4 meV more in the first or 8 meV in the second, and that gain is counted. One that runs out of steps may have up to 50 meV left. The size correction (after Kumagai and Oba) uses a static permittivity of 10.2 to 10.3 by axis. Of two sites it is on the one that is lowest at a charge of −2, by 0.05 eV in PBEsol. Its other charges were started only there, and on another site its levels may differ.", "Only the nearest neighbours are listed, so longer bonds may be left out.", "The remaining notes are on the crystal's structure and ground state.", "The gap in r²SCAN+rVV10 is typically 20 to 30% too narrow, by our tests.", "With spin–orbit coupling a gap in r²SCAN+rVV10 is usually too narrow, so it needn't be nearer the real one than the gap without."], "caution": "Some of these results are doubtful; see the notes after them.", "structure": {"cell": {"a": 4.276, "b": 21.19, "c": 6.039}, "sites": [["Cd", "2a", 0, 0, 0], ["Zn", "4d", 0, 0.2031, 0.0543], ["Zn", "4d", 0, 0.4078, 0.0528], ["Te", "4d", 0, 0.1009, 0.3018], ["Te", "4d", 0, 0.3045, 0.3023], ["S", "2b", 0, 0.5, 0.2638]], "relaxed_in": "r²SCAN+rVV10", "starting_structure": "a calculated one, made by putting other elements into a structure from the Materials Project or the Crystallography Open Database and relaxing it with the learned potential PET-OMat"}, "values": {"host_band_gap_eV": 2.01, "stable_charges": null, "transition_levels": [{"charges": "+2/+1", "above_valence_band_eV": null, "below_conduction_band_eV": null}, {"charges": "+1/0", "above_valence_band_eV": null, "below_conduction_band_eV": null}, {"charges": "0/-1", "above_valence_band_eV": null, "below_conduction_band_eV": null}, {"charges": "-1/-2", "above_valence_band_eV": null, "below_conduction_band_eV": null}]}, "ground_state": {"method": "r²SCAN+rVV10", "program": "our DFT code", "energy_above_hull_meV_per_atom": 28, "magnetic_order": "none"}, "notes_on_the_results": {"notes": ["VASP then ran HSE06 on six of the defect's structures and on the perfect cell, with the atoms held. Those are the states that were stable in r²SCAN or might become so, and the hybrid hasn't tested any other charge. The valence-band top is the perfect cell's highest level, moved by r²SCAN's step from its k-point to the true top, and the gap of 2.0 eV is HSE06's by our DFT code. These values leave out spin–orbit coupling, which narrows the ground state's gap by 0.20 eV.", "A carrier is widely spread in the hybrid. In so small a cell its exchange with itself and the size correction then make its level too deep, so that isn't settled. In our tests such acceptors came out 0.15 to 0.35 eV deeper than measured.", "As the Fermi level rises through the gap, the defect's charge seems to go from +2 to +1, then 0, then −1, then −2. (+2/+1) isn't settled, and came out 0.07 eV above the valence-band top and 1.95 eV below the conduction-band bottom. (+1/0) isn't settled, and came out 0.15 eV above the valence-band top and 1.87 eV below the conduction-band bottom. (0/−1) isn't settled, and came out 0.22 eV above the valence-band top and 1.79 eV below the conduction-band bottom. (−1/−2) isn't settled, and came out 0.67 eV above the valence-band top and 1.34 eV below the conduction-band bottom.", "Counting from the valence-band top, the study from r²SCAN+rVV10's energies, in the same gap, has (+2/0) at 0.03 eV; (0/−1) at 0.20 eV; (−1/−2) at 0.50 eV.", "At a charge of −2, its 4 nearest Te (at first 2.63 Å away) move about 0.15 Å inwards. At a charge of −1, with one unpaired electron and 38% of the atoms' spin on two Te, its 4 nearest Te (at first 2.63 Å away) move about 0.2 Å inwards. At a charge of 0, one Te atom nearby moves 1.0 Å towards the site, and then has 2 Zn at 2.68 Å and 1 Te at 2.89 Å. At a charge of +1, with one unpaired electron and 49% of the atoms' spin on two Te, one Te atom nearby moves 1.0 Å towards the site, and then has 2 Zn at 2.67 to 2.71 Å and 1 Te at 2.89 Å. At a charge of +2, one Te atom nearby moves 1.8 Å towards the site, and then has 2 Te at 2.82 to 2.87 Å and 1 Zn at 2.84 Å.", "At a charge of +1 and −1 a carrier has a wide orbital, which in so small a cell gains up to 0.10 eV too much by exchange with itself, so it may be bound that much less.", "At a charge of 0 or above, the vacancy's holes can bond the anions around it in many ways. So further starting structures brought those anions together, or moved one towards the empty site. The most promising new structures, if any, were also relaxed in r²SCAN+rVV10, and count where it finds them clearly lower. A still lower one isn't ruled out. That near the valence-band top, and at so high a charge, (+2/+1) may not lie in the gap at all, given the error of the correction for the cell's size."]}, "run_times": {"this_property": ["Our DFT code, r²SCAN single point (10 atoms, 36 k-points): 5 s on 4 vCPUs (AMD EPYC 9R45).", "Our DFT code, r²SCAN single point (10 atoms, 200 k-points): 8 s on 16 vCPUs (Intel Xeon).", "Our DFT code, r²SCAN single point with band energies, 3 runs (10 atoms): from 15 s (36 k-points, bands at 4 k-points) to 32 s (36 k-points, bands at 60 k-points) on 4 vCPUs (Intel Xeon), summing to 68 s.", "Our DFT code, HSE06 single point with band energies (10 atoms, 48 k-points, bands at 1 k-point): 57 s on 16 vCPUs (AMD EPYC).", "Our DFT code, r²SCAN DFPT Γ-point phonons, permittivity and Born charges with their ground state (10 atoms, 64 k-points, 432-point k-mesh for the density and further k-points of its own for the field's response): 7 s on one H100 GPU.", "pydefect, finite-size charge corrections, 32 runs: 2 to 4 s each on 4 vCPUs, summing to 84 s.", "Its runs, timed or not, include those on the perfect crystal, and the semilocal search for the defect's structures."]}}